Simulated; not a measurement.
{"formula": "Ta5W4Au", "space_group": "P4/mmm", "property": "orbital make-up of the electronic states", "method": {"name": "r²SCAN, with Löwdin's projections of the states", "program": "our DFT code", "known_error": "In our tests on 61 crystals, our DFT code and VASP agreed within 0.05 eV on a centre and 1 point on a share nine times in ten, but another choice of orbitals often changes a share by 10 to 60% of itself, and typically moves a centre by 0.1 eV, or by 0.3 for an early metal's d and 0.7 for a metal's p."}, "notes": ["Our DFT code projects the states on free atoms' orbitals, made orthogonal by Löwdin's method, and our own script averages over energy, so counts and shares are approximate.", "A shell's centre is the mean energy of the middle 80% of its filled states, over all its element's atoms, and its marks are the means around their 10% and 90% points. Its count includes its share of the bonds, so a formally empty shell has one too.", "Energies are from the Fermi level, and states are counted down to −12 eV, or −17 for Ta 5d and W 5d. A shell may have gaps between its marks, so its centre is a mean and needn't be a level. Weight in a distant band can pull a mark far out, and the centre too.", "Densities of states are of both spins, and are converged to about 5%, except beside narrow peaks and in dips. Those at the Fermi level are averaged over about 0.1 eV, so beside a steep edge they take in its tail.", "The rest of the states lies in shells that aren't named, such as most elements' outer s, or in no orbital, as between the atoms. Most metals' empty p shells aren't projected on, so their neighbours' counts and shares take in part of that weight.", "These states are calculated without spin–orbit coupling, which would split Au 5d, Ta 5d and W 5d."], "values": {"filled_shells": {"Ta 5d": {"electrons_per_atom": 4.0, "centre_eV": -2.36, "lower_mark_eV": -5.0, "upper_mark_eV": -0.6}, "W 5d": {"electrons_per_atom": 5.0, "centre_eV": -2.19, "lower_mark_eV": -4.3, "upper_mark_eV": -0.6}, "Au 5d": {"electrons_per_atom": 9.4, "centre_eV": -5.64, "lower_mark_eV": -6.7, "upper_mark_eV": -3.4}}, "states_at_the_fermi_level_per_eV_per_atom": 0.87, "mean_states_per_eV_per_atom_in_ranges_from_the_fermi_level": {"−1.5 to 0 eV": 1.04, "−0.3 to 0 eV": 0.76, "0 to 0.3 eV": 0.76, "0 to 1.5 eV": 0.47}, "shares_at_the_fermi_level_percent": {"Ta 5d": 48, "W 5d": 31, "Au 5d": 4, "the rest": 17}, "states_at_the_fermi_level_per_eV_per_atom_of_its_element": {"Ta 5d": 0.83, "W 5d": 0.68, "Au 5d": 0.38}}, "structure": {"cell": {"a": 3.259, "c": 16.043}, "sites": [["Ta", "1a", 0, 0, 0], ["Ta", "2g", 0, 0, 0.1996], ["Ta", "2g", 0, 0, 0.3932], ["W", "2h", 0.5, 0.5, 0.0993], ["W", "2h", 0.5, 0.5, 0.3006], ["Au", "1d", 0.5, 0.5, 0.5]], "relaxed_in": "r²SCAN", "starting_structure": "a calculated one from the Alexandria database"}, "ground_state": {"method": "r²SCAN", "program": "our DFT code", "energy_above_hull_meV_per_atom": 61, "magnetic_order": "none"}, "notes_on_the_results": {"notes": ["Within 1.5 eV of the Fermi level the density of states, per eV and atom and averaged over about 0.1 eV, is highest (1.31) at −1.10 eV. Within 1.5 eV of the Fermi level it is lowest (0.29) at +0.90 eV."]}, "run_times": {"this_property": ["Our DFT code, r²SCAN single point with density of states (10 atoms, 363 k-points, 1,600-point k-mesh for the density of states): 23 s on 16 vCPUs (Intel Xeon)."]}}